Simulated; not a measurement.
{"series": "Responses to fields and strains: Al0.67Sc0.33N with n Ca on cation sites and n O on anion sites, in a cell of 48 formula units, stress-free", "what_changes": "the number n", "about": "These values are gathered from the members' own records, and the series may have further members that aren't given here. A pair of members is compared in the methods that have both. The methods disagree on it if two put it in opposite orders, each by more than any stated margin, and it's otherwise too close to tell if one is within that margin. Signs are counted likewise. A percentage is null where the mean size is within the margin. Agreement between methods doesn't show that they're right.", "quantities": [{"quantity": "the wurtzite phase's static permittivity along c", "methods_and_checks": ["DFT, for one domain at 0 K, from structures that the learned potential PET-MAD proposed. Each functional has its own relaxations. Against measurements, the static permittivity of stress-free cells in r²SCAN+rVV10 had errors of −35 to +15% (9 values) in AlN and its alloys."], "members": [{"member": "n = 0 (Al32Sc16N48)", "r²SCAN+rVV10": 12.93, "r²SCAN": 12.89, "PBEsol": 13.91, "LDA": 13.76, "HSE06": 12.78}, {"member": "n = 1 (Al31Sc16CaN47O)", "r²SCAN+rVV10": 13.32, "r²SCAN": 13.25, "PBEsol": 14.39, "LDA": 14.27, "HSE06": 13.15}, {"member": "n = 2 (Al30Sc16Ca2N46O2)", "r²SCAN+rVV10": 14.35, "r²SCAN": 14.29, "PBEsol": 15.61, "LDA": 15.47, "HSE06": 14.25}, {"member": "n = 4 (Al28Sc16Ca4N44O4)", "r²SCAN+rVV10": 12.98, "r²SCAN": 13.01, "PBEsol": 14.03, "LDA": 13.81, "HSE06": 12.86}], "agreement": {"margin": 0.05, "all methods": {"on_each_member's_sign": {"agree": 4, "disagree": 0}, "on_each_pair's_order": {"agree": 5, "disagree": 0, "too_close_to_tell": 1}}, "r²SCAN against r²SCAN+rVV10": {"on_each_member's_sign": {"agree": 4, "disagree": 0}, "on_each_pair's_order": {"agree": 5, "disagree": 0, "too_close_to_tell": 1}, "mean_difference": -0.035, "mean_absolute_difference_as_percent_of_the_mean_size": 0.4, "mean_absolute_difference_in_changes_between_members_as_percent_of_their_mean_size": 7.0}, "PBEsol against r²SCAN+rVV10": {"on_each_member's_sign": {"agree": 4, "disagree": 0}, "on_each_pair's_order": {"agree": 5, "disagree": 0, "too_close_to_tell": 1}, "mean_difference": 1.09, "mean_absolute_difference_as_percent_of_the_mean_size": 8.1, "mean_absolute_difference_in_changes_between_members_as_percent_of_their_mean_size": 18.7}, "LDA against r²SCAN+rVV10": {"on_each_member's_sign": {"agree": 4, "disagree": 0}, "on_each_pair's_order": {"agree": 5, "disagree": 0, "too_close_to_tell": 1}, "mean_difference": 0.933, "mean_absolute_difference_as_percent_of_the_mean_size": 7.0, "mean_absolute_difference_in_changes_between_members_as_percent_of_their_mean_size": 21.5}, "HSE06 against r²SCAN+rVV10": {"on_each_member's_sign": {"agree": 4, "disagree": 0}, "on_each_pair's_order": {"agree": 5, "disagree": 0, "too_close_to_tell": 1}, "mean_difference": -0.135, "mean_absolute_difference_as_percent_of_the_mean_size": 1.0, "mean_absolute_difference_in_changes_between_members_as_percent_of_their_mean_size": 5.2}}}, {"quantity": "the wurtzite phase's e33, in C/m²", "methods_and_checks": ["DFT, for one domain at 0 K, from structures that the learned potential PET-MAD proposed. Each functional has its own relaxations. Against measurements, the constants e of stress-free cells in r²SCAN+rVV10 had errors of −13 to +24% (14 values) in AlN and its alloys."], "members": [{"member": "n = 0 (Al32Sc16N48)", "r²SCAN+rVV10": 2.52, "r²SCAN": 2.41, "PBEsol": 2.69, "LDA": 2.85, "HSE06": 2.53}, {"member": "n = 1 (Al31Sc16CaN47O)", "r²SCAN+rVV10": 2.7, "r²SCAN": 2.58, "PBEsol": 2.87, "LDA": 3.05, "HSE06": 2.7}, {"member": "n = 2 (Al30Sc16Ca2N46O2)", "r²SCAN+rVV10": 2.89, "r²SCAN": 2.78, "PBEsol": 3.09, "LDA": 3.26, "HSE06": 2.9}, {"member": "n = 4 (Al28Sc16Ca4N44O4)", "r²SCAN+rVV10": 2.39, "r²SCAN": 2.31, "PBEsol": 2.55, "LDA": 2.7, "HSE06": 2.39}], "agreement": {"margin": 0.015, "all methods": {"on_each_member's_sign": {"agree": 4, "disagree": 0}, "on_each_pair's_order": {"agree": 6, "disagree": 0}}, "r²SCAN against r²SCAN+rVV10": {"on_each_member's_sign": {"agree": 4, "disagree": 0}, "on_each_pair's_order": {"agree": 6, "disagree": 0}, "mean_difference": -0.105, "mean_absolute_difference_as_percent_of_the_mean_size": 4.0, "mean_absolute_difference_in_changes_between_members_as_percent_of_their_mean_size": 7.1}, "PBEsol against r²SCAN+rVV10": {"on_each_member's_sign": {"agree": 4, "disagree": 0}, "on_each_pair's_order": {"agree": 6, "disagree": 0}, "mean_difference": 0.175, "mean_absolute_difference_as_percent_of_the_mean_size": 6.7, "mean_absolute_difference_in_changes_between_members_as_percent_of_their_mean_size": 7.1}, "LDA against r²SCAN+rVV10": {"on_each_member's_sign": {"agree": 4, "disagree": 0}, "on_each_pair's_order": {"agree": 6, "disagree": 0}, "mean_difference": 0.34, "mean_absolute_difference_as_percent_of_the_mean_size": 13.0, "mean_absolute_difference_in_changes_between_members_as_percent_of_their_mean_size": 11.9}, "HSE06 against r²SCAN+rVV10": {"on_each_member's_sign": {"agree": 4, "disagree": 0}, "on_each_pair's_order": {"agree": 6, "disagree": 0}, "mean_difference": 0.005, "mean_absolute_difference_as_percent_of_the_mean_size": 0.2, "mean_absolute_difference_in_changes_between_members_as_percent_of_their_mean_size": 2.4}}}, {"quantity": "the wurtzite phase's d33 with its plane clamped, in pm/V", "methods_and_checks": ["DFT, for one domain at 0 K, from structures that the learned potential PET-MAD proposed. Each functional has its own relaxations. Against measurements, the constants d of stress-free cells in r²SCAN+rVV10 had errors of −22 to +28% (9 values) in AlN and its alloys."], "members": [{"member": "n = 0 (Al32Sc16N48)", "r²SCAN+rVV10": 12.06, "r²SCAN": 11.32, "PBEsol": 14.52, "LDA": 15.29, "HSE06": 12.17}, {"member": "n = 1 (Al31Sc16CaN47O)", "r²SCAN+rVV10": 13.83, "r²SCAN": 12.95, "PBEsol": 16.62, "LDA": 17.49, "HSE06": 13.88}, {"member": "n = 2 (Al30Sc16Ca2N46O2)", "r²SCAN+rVV10": 15.84, "r²SCAN": 14.99, "PBEsol": 19.27, "LDA": 19.85, "HSE06": 16.11}, {"member": "n = 4 (Al28Sc16Ca4N44O4)", "r²SCAN+rVV10": 12.11, "r²SCAN": 11.58, "PBEsol": 14.51, "LDA": 15.06, "HSE06": 12.17}], "agreement": {"margin": 0.05, "all methods": {"on_each_member's_sign": {"agree": 4, "disagree": 0}, "on_each_pair's_order": {"agree": 5, "disagree": 1}}, "r²SCAN against r²SCAN+rVV10": {"on_each_member's_sign": {"agree": 4, "disagree": 0}, "on_each_pair's_order": {"agree": 5, "disagree": 0, "too_close_to_tell": 1}, "mean_difference": -0.75, "mean_absolute_difference_as_percent_of_the_mean_size": 5.6, "mean_absolute_difference_in_changes_between_members_as_percent_of_their_mean_size": 8.9}, "PBEsol against r²SCAN+rVV10": {"on_each_member's_sign": {"agree": 4, "disagree": 0}, "on_each_pair's_order": {"agree": 5, "disagree": 0, "too_close_to_tell": 1}, "mean_difference": 2.77, "mean_absolute_difference_as_percent_of_the_mean_size": 20.6, "mean_absolute_difference_in_changes_between_members_as_percent_of_their_mean_size": 26.2}, "LDA against r²SCAN+rVV10": {"on_each_member's_sign": {"agree": 4, "disagree": 0}, "on_each_pair's_order": {"agree": 5, "disagree": 0, "too_close_to_tell": 1}, "mean_difference": 3.46, "mean_absolute_difference_as_percent_of_the_mean_size": 25.7, "mean_absolute_difference_in_changes_between_members_as_percent_of_their_mean_size": 27.6}, "HSE06 against r²SCAN+rVV10": {"on_each_member's_sign": {"agree": 4, "disagree": 0}, "on_each_pair's_order": {"agree": 5, "disagree": 0, "too_close_to_tell": 1}, "mean_difference": 0.123, "mean_absolute_difference_as_percent_of_the_mean_size": 0.9, "mean_absolute_difference_in_changes_between_members_as_percent_of_their_mean_size": 5.4}}}, {"quantity": "the wurtzite phase's thickness coupling kt², in %", "methods_and_checks": ["DFT, for one domain at 0 K, from structures that the learned potential PET-MAD proposed. Each functional has its own relaxations. Against measurements, the coupling of stress-free cells in r²SCAN+rVV10 had errors of −4 to +94% (7 values) in AlN and its alloys."], "members": [{"member": "n = 0 (Al32Sc16N48)", "r²SCAN+rVV10": 21.0, "r²SCAN": 19.3, "PBEsol": 24.0, "LDA": 26.4, "HSE06": 21.4}, {"member": "n = 1 (Al31Sc16CaN47O)", "r²SCAN+rVV10": 24.0, "r²SCAN": 22.2, "PBEsol": 27.2, "LDA": 29.7, "HSE06": 24.3}, {"member": "n = 2 (Al30Sc16Ca2N46O2)", "r²SCAN+rVV10": 26.5, "r²SCAN": 24.8, "PBEsol": 30.1, "LDA": 32.1, "HSE06": 27.1}, {"member": "n = 4 (Al28Sc16Ca4N44O4)", "r²SCAN+rVV10": 20.1, "r²SCAN": 18.9, "PBEsol": 23.0, "LDA": 24.9, "HSE06": 20.4}], "agreement": {"margin": 0.15, "all methods": {"on_each_member's_sign": {"agree": 4, "disagree": 0}, "on_each_pair's_order": {"agree": 6, "disagree": 0}}, "r²SCAN against r²SCAN+rVV10": {"on_each_member's_sign": {"agree": 4, "disagree": 0}, "on_each_pair's_order": {"agree": 6, "disagree": 0}, "mean_difference": -1.6, "mean_absolute_difference_as_percent_of_the_mean_size": 7.0, "mean_absolute_difference_in_changes_between_members_as_percent_of_their_mean_size": 8.1}, "PBEsol against r²SCAN+rVV10": {"on_each_member's_sign": {"agree": 4, "disagree": 0}, "on_each_pair's_order": {"agree": 6, "disagree": 0}, "mean_difference": 3.17, "mean_absolute_difference_as_percent_of_the_mean_size": 13.9, "mean_absolute_difference_in_changes_between_members_as_percent_of_their_mean_size": 10.4}, "LDA against r²SCAN+rVV10": {"on_each_member's_sign": {"agree": 4, "disagree": 0}, "on_each_pair's_order": {"agree": 6, "disagree": 0}, "mean_difference": 5.37, "mean_absolute_difference_as_percent_of_the_mean_size": 23.5, "mean_absolute_difference_in_changes_between_members_as_percent_of_their_mean_size": 13.1}, "HSE06 against r²SCAN+rVV10": {"on_each_member's_sign": {"agree": 4, "disagree": 0}, "on_each_pair's_order": {"agree": 6, "disagree": 0}, "mean_difference": 0.4, "mean_absolute_difference_as_percent_of_the_mean_size": 1.7, "mean_absolute_difference_in_changes_between_members_as_percent_of_their_mean_size": 4.5}}}, {"quantity": "the wurtzite phase's C33, in GPa", "methods_and_checks": ["DFT, for one domain at 0 K, from structures that the learned potential PET-MAD proposed. Each functional has its own relaxations. Against measurements, the stiffness of stress-free cells in r²SCAN+rVV10 had errors of −16 to +14% (19 values) in AlN and its alloys."], "members": [{"member": "n = 0 (Al32Sc16N48)", "r²SCAN+rVV10": 209.0, "r²SCAN": 213.0, "PBEsol": 185.0, "LDA": 187.0, "HSE06": 208.0}, {"member": "n = 1 (Al31Sc16CaN47O)", "r²SCAN+rVV10": 195.0, "r²SCAN": 199.0, "PBEsol": 173.0, "LDA": 174.0, "HSE06": 194.0}, {"member": "n = 2 (Al30Sc16Ca2N46O2)", "r²SCAN+rVV10": 183.0, "r²SCAN": 186.0, "PBEsol": 160.0, "LDA": 164.0, "HSE06": 180.0}, {"member": "n = 4 (Al28Sc16Ca4N44O4)", "r²SCAN+rVV10": 198.0, "r²SCAN": 200.0, "PBEsol": 176.0, "LDA": 179.0, "HSE06": 197.0}], "agreement": {"margin": 1.5, "all methods": {"on_each_member's_sign": {"agree": 4, "disagree": 0}, "on_each_pair's_order": {"agree": 5, "disagree": 0, "too_close_to_tell": 1}}, "r²SCAN against r²SCAN+rVV10": {"on_each_member's_sign": {"agree": 4, "disagree": 0}, "on_each_pair's_order": {"agree": 5, "disagree": 0, "too_close_to_tell": 1}, "mean_difference": 3.25, "mean_absolute_difference_as_percent_of_the_mean_size": 1.7, "mean_absolute_difference_in_changes_between_members_as_percent_of_their_mean_size": 8.6}, "PBEsol against r²SCAN+rVV10": {"on_each_member's_sign": {"agree": 4, "disagree": 0}, "on_each_pair's_order": {"agree": 6, "disagree": 0}, "mean_difference": -22.8, "mean_absolute_difference_as_percent_of_the_mean_size": 11.6, "mean_absolute_difference_in_changes_between_members_as_percent_of_their_mean_size": 8.6}, "LDA against r²SCAN+rVV10": {"on_each_member's_sign": {"agree": 4, "disagree": 0}, "on_each_pair's_order": {"agree": 6, "disagree": 0}, "mean_difference": -20.2, "mean_absolute_difference_as_percent_of_the_mean_size": 10.3, "mean_absolute_difference_in_changes_between_members_as_percent_of_their_mean_size": 13.6}, "HSE06 against r²SCAN+rVV10": {"on_each_member's_sign": {"agree": 4, "disagree": 0}, "on_each_pair's_order": {"agree": 6, "disagree": 0}, "mean_difference": -1.5, "mean_absolute_difference_as_percent_of_the_mean_size": 0.8, "mean_absolute_difference_in_changes_between_members_as_percent_of_their_mean_size": 7.4}}}]}